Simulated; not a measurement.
{"conductor": "Mo (bcc)", "boundary": "Σ13 (320)[001] symmetric tilt boundary", "disorientation_deg": 22.6, "series": ["The resistance of grain boundaries in Mo (bcc): symmetric tilt about [001]", "The resistance of the Σ13 (320)[001] symmetric tilt boundary in cubic conductors"], "method": "Landauer transmission at zero bias between two semi-infinite perfect crystals, from plane-wave PAW DFT in our DFT code, in r²SCAN, PBEsol and LAK (the meta-GGA of Lebeda, Aschebrock and Kümmel), all on one structure. The junction's potential comes from a slab of 113 atoms, with about 15 Å or more of each crystal, k-points that span 38 Å or more, a Gaussian smearing of 0.1 eV and no search for lower electronic states. The program then solved that slab again with Fermi–Dirac occupations at 300 K, on k-points that it chose for an error of 1% in the resistance (238 inequivalent ones in r²SCAN, where the table of runs counts the first run's). Each crystal's potential comes from a bulk run of its own. The plane waves fade out smoothly around 450 eV in r²SCAN, 300 eV in PBEsol and 570 eV in LAK. The conductance per area, G, is averaged over the electrons' energies at 300 K, with the atoms at rest, and is summed over 819 inequivalent k-points in r²SCAN, which the program refined. With G₁ and G₂ the perfect crystals' ballistic conductances, the specific resistance is 1/G − (1/G₁ + 1/G₂)/2, a formula that takes the arriving electrons' directions to be randomised. 1 fΩ m² is 10⁻¹⁵ Ω m².", "structure_found_by": "The clean boundary is flat, ordered and at 0 K. 1,931 trials on interatomic potentials, ranked by the learned potential PET-MAD, proposed its forms. r²SCAN relaxed the best in a periodic bicrystal, whose boundaries are about 13 Å apart, and this is the lowest that ended soundly, or the simplest that ties with it. It was then set between two perfect crystals at r²SCAN's lattice, which were held at the offset of that bicrystal's grains, and r²SCAN relaxed the 20 Å between them again, in a slab with about 7 Å or more of each.", "tests": "On 15 ordered grain boundaries in 11 conductors, 25 Å of each crystal in the slab changed the resistance by at most 0.5%. Relaxing a region about 10 Å thicker around each of those boundaries changed its resistance by at most 2%. As a second code, SIESTA with TBtrans repeated 200 of our smaller ordered boundaries in PBEsol, on the same structures and by the same formula. Of those, 95 had a guest, and 183 were drawn at random. It gave no result on 2 more. Our DFT code's whole resistance differed from SIESTA's by a median 1.3%, and by at most 20%.", "lab_check": "This method missed its lab check. As a share of what measured polycrystals show for each boundary crossed, which is itself uncertain by up to twofold, the median resistance of clean coincidence boundaries was about 90% in Al, 20% in Cu and 20% in Ni. Against less certain measurements it was about 50% in Au and 80% in Mo. Aluminium's coherent twin resisted 9 times as much as in its one measurement, in each of two programs. Earlier studies by this method missed too, as real boundaries in bulk metals resisted more than the calculated ones.", "results": {"r²SCAN": {"specific_resistance_fOhm_m2": 0.676, "conductance_per_fOhm_m2": 0.6593, "perfect_crystal's_ballistic_conductance_per_fOhm_m2": 1.19, "percent_of_channels_reflected": 44.6, "program's_estimate_of_the_k_sum's_error_in_the_conductance_percent": 0.7}, "PBEsol": {"specific_resistance_fOhm_m2": 0.644, "conductance_per_fOhm_m2": 0.6867, "perfect_crystal's_ballistic_conductance_per_fOhm_m2": 1.23, "percent_of_channels_reflected": 44.2, "program's_estimate_of_the_k_sum's_error_in_the_conductance_percent": 0.8}, "LAK": {"specific_resistance_fOhm_m2": 0.724, "conductance_per_fOhm_m2": 0.6269, "perfect_crystal's_ballistic_conductance_per_fOhm_m2": 1.15, "percent_of_channels_reflected": 45.4, "program's_estimate_of_the_k_sum's_error_in_the_conductance_percent": 0.7}}, "range_across_methods_as_percent_of_their_mean": 11.8, "resistivity_that_one_such_boundary_across_a_line_every_10_nm_would_add_uOhm_cm": {"r²SCAN": 6.76, "PBEsol": 6.44, "LAK": 7.24}, "copper_calculated_likewise": {"boundary": "Σ5 (210)[001] symmetric tilt boundary", "specific_resistance_fOhm_m2": {"r²SCAN": 0.142, "PBEsol": 0.14, "LAK": 0.146}, "this_boundary's_over_that": {"r²SCAN": 4.8, "PBEsol": 4.6, "LAK": 5.0}}, "the_boundary": {"about": "In r²SCAN, for the clean boundary in the periodic bicrystal. A bond joins atoms within 3.8 Å. An atom is disturbed if its neighbours lie, as a root mean square, over a tenth of the shortest bond from their places in either grain.", "lattice_constants_A": [3.151, 3.151, 3.151], "energy_J_m2": 1.925, "excess_volume_A3_per_A2": 0.2, "repeat's_area_A2": 35.8, "the_boundary's_plane_is": "no mirror or glide plane", "disturbed_atoms_per_nm2": 25.1, "net_bonds_missing_per_nm2": 5.6, "shortest_distances_A": {"bicrystal": {"Mo–Mo": 2.45}, "bulk": {"Mo–Mo": 2.73}}}, "its_electrons": {"method": "r²SCAN", "percent_reflected_at_0.15_eV_below_the_Fermi_level_at_it_and_0.15_eV_above": [45, 44, 46], "least_and_most_Bader_charge_e": {"between_the_crystals": {"Mo": [-0.07, 0.1]}, "in_the_lower_crystal": {"Mo": 0.01}}}, "structure": {"repeat_in_the_plane_A": [[3.1508, 0.0, 0.0], [0.0, 11.3603, 0.0]], "lower_crystal": {"fills_the_heights_below_A": 3.374, "vectors_A": [[3.1508, 0.0, 0.0], [0.0, 11.3603, 0.0], [-1.5754, 2.1847, 0.4369]], "atoms_A": [["Mo", 0.295, 5.68, 6.651]]}, "atoms_between_A": [["Mo", 1.87, 1.75, 3.591], ["Mo", 0.291, 3.93, 4.031], ["Mo", 1.864, 6.113, 4.467], ["Mo", 0.296, 8.302, 4.901], ["Mo", 1.874, 10.495, 5.346], ["Mo", 0.299, 1.316, 5.783], ["Mo", 1.865, 3.486, 6.218], ["Mo", 0.282, 5.666, 6.651], ["Mo", 1.868, 7.867, 7.071], ["Mo", 0.307, 10.057, 7.526], ["Mo", 1.883, 0.888, 7.976], ["Mo", 0.281, 3.049, 8.429], ["Mo", 1.833, 5.201, 8.822], ["Mo", 0.277, 7.435, 9.219], ["Mo", 1.938, 9.621, 9.705], ["Mo", 0.373, 0.465, 10.126], ["Mo", 1.818, 2.625, 10.718], ["Mo", 0.178, 4.735, 11.038], ["Mo", 1.772, 6.998, 11.267], ["Mo", 0.523, 9.243, 11.983], ["Mo", 2.149, 0.043, 12.223], ["Mo", 0.0, 2.331, 13.303], ["Mo", 1.575, 4.54, 13.303], ["Mo", 0.0, 6.755, 13.303], ["Mo", 1.002, 0.043, 14.383], ["Mo", 2.628, 9.243, 14.623], ["Mo", 1.378, 6.998, 15.339], ["Mo", 2.973, 4.735, 15.568], ["Mo", 1.333, 2.625, 15.888], ["Mo", 2.778, 0.465, 16.48], ["Mo", 1.213, 9.621, 16.901], ["Mo", 2.874, 7.435, 17.387], ["Mo", 1.318, 5.201, 17.784], ["Mo", 2.87, 3.049, 18.177], ["Mo", 1.267, 0.888, 18.63], ["Mo", 2.844, 10.057, 19.08], ["Mo", 1.283, 7.867, 19.535], ["Mo", 2.868, 5.666, 19.955], ["Mo", 1.286, 3.486, 20.388], ["Mo", 2.852, 1.316, 20.822], ["Mo", 1.277, 10.495, 21.26], ["Mo", 2.854, 8.302, 21.705], ["Mo", 1.286, 6.113, 22.139], ["Mo", 2.86, 3.93, 22.575], ["Mo", 1.281, 1.75, 23.015]], "upper_crystal": {"fills_the_heights_above_A": 23.232, "vectors_A": [[-3.1508, 0.0, 0.0], [0.0, -11.3603, 0.0], [1.5754, -2.1847, 0.4369]], "atoms_A": [["Mo", 2.855, 5.68, 19.954]]}}, "run_times": ["r²SCAN relaxation between two leads, in our DFT code (77 atoms): 15 s on one H200.", "r²SCAN transmission in our DFT code (113 atoms): 399 s on one H200.", "PBEsol transmission in our DFT code (113 atoms): 275 s on one H200.", "LAK transmission in our DFT code (113 atoms): 542 s on one H200."]}